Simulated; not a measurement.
{"formula": "Cr3Ga", "space_group": "P4/mmm", "property": "magnetic ground state among collinear orders", "method": {"name": "r²SCAN", "program": "dft", "known_error": "On metals of V to Ni other than oxides and halides in our tests, it told rightly whether a magnet has a net moment or is an antiferromagnet in 82 of 96, made strong magnets' net moments 14% too large on average, and gave moments to 13 of 22 that have no magnetic order. Its competing phases and elements may have used any of our builds. Put on one zero, their energies agreed within 0.13 meV per atom in nine of ten, but about one magnetic run in fifty ended in another state."}, "notes": ["The moments are spins alone, and a site's is that within a sphere whose radius is about 0.4 of its atom's shortest bond.", "A label such as Cr1 counts that element's sites, in the structure's order.", "Moments that are too large can reverse the polarisation's sign, as they do in iron.", "r²SCAN puts the magnetic metals Cr, Fe and Co too low in energy beside many of their compounds, so one that has been made can seem unstable, most of all where that element is among its competing phases.", "In our tests r²SCAN made most magnetic metals' net moments too large, a few by over half. A weak moment can be several times too large, and even a large one may not be real.", "r²SCAN's large moments on Cr made several metals' volumes over 5% too large in our tests."], "caution": "Some of these results are doubtful; see the notes after them.", "structure": {"cell": {"a": 4.236, "c": 3.027}, "sites": [["Cr", "1a", 0, 0, 0], ["Cr", "2e", 0, 0.5, 0.5], ["Ga", "1c", 0.5, 0.5, 0]], "relaxed_in": "r²SCAN", "starting_structure": "a calculated one from the Alexandria database"}, "values": {"magnetic_order": "ferrimagnetic", "kind_of_order_is_decided_in_this_method": true, "net_moment_μB_per_formula_unit": 2.99, "magnetisation_T": 0.64, "site_moments_μB": {"Cr1": -2.67, "Cr2": 2.76, "Ga": -0.06}, "spin_polarisation_at_fermi_level_percent": -67, "list_of_orders": [{"order": "the ground state's order (spins opposed in all of the Cr1–Cr2 pairs at 2.60 Å, none of the Cr2–Cr2 pairs at 3.00 Å and none at 3.03 Å)", "energy_meV_per_magnetic_atom": 0}, {"order": "spins opposed in half of the Cr1–Cr2 pairs at 2.60 Å, all of the Cr2–Cr2 pairs at 3.00 Å and all at 3.03 Å", "energy_meV_per_magnetic_atom": 325}, {"order": "spins opposed in 3/4 of the Cr1–Cr2 pairs at 2.60 Å, half of the Cr2–Cr2 pairs at 3.00 Å and none at 3.03 Å", "energy_meV_per_magnetic_atom": 330}]}, "ground_state": {"method": "r²SCAN", "program": "dft", "energy_above_hull_meV_per_atom": 33}, "notes_on_the_results": {"notes": ["By their coarse meshes of k-points, the list's energies can be several meV off.", "The polarisation is averaged over about 0.1 eV, and is negative since it favours the minority spin.", "Spins are opposed in all of the Cr1–Cr2 pairs at 2.60 Å and in none of the Cr2–Cr2 pairs at 3.00 Å.", "This is the lowest state found from ten collinear starts. The list's distances and energies, per Cr, are from rougher runs with fewer k-points, on the structure relaxed from parallel spins. Some spins of a parallel start turned over by themselves, so there is no relaxed parallel state to compare with. The list leaves out further states, from +414 up."]}}